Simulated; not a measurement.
{"formula": "TiCo4Al3", "space_group": "I4/mmm", "property": "magnetocrystalline anisotropy and orbital moments", "method": {"name": "r²SCAN with spin–orbit coupling, in the projected form, by second variation, summed by tetrahedra, without the spins' canting", "program": "dft", "known_error": "On 20 ferromagnetic metals in our tests, given their measured structures and orders, it had the measured easy direction for 16 and the anisotropy constant within a factor of two for 10, but another order can reverse its sign. r²SCAN has no unique form for spins that can tilt. On 60 random magnets with small cells, in the DFT code but with smearing, older PAW data and coarser k-meshes, the spin–orbit part in its multicollinear form, which we trust less, differed from the projected form's by a median of 21%, and had the other sign for 6."}, "notes": ["The anisotropy is for 0 K, and includes the dipolar energy. We haven't tested the orbital moments against measurements.", "The remaining notes are on the crystal's structure and ground state.", "r²SCAN puts the magnetic metals Cr, Fe and Co too low in energy beside many of their compounds, so one that has been made can seem unstable, most of all where that element is among its competing phases.", "r²SCAN can give a metal moments that are too large, or that the real one lacks, and can choose the wrong order."], "structure": {"cell": {"a": 4.096, "c": 11.3}, "sites": [["Ti", "2a", 0, 0, 0], ["Co", "8g", 0, 0.5, 0.1262], ["Al", "2b", 0, 0, 0.5], ["Al", "4e", 0, 0, 0.2518]], "relaxed_in": "r²SCAN", "starting_structure": "a calculated one from the Alexandria database"}, "values": {"anisotropy_constant_MJ_per_m3": -0.28, "anisotropy_energy_meV_per_magnetic_atom": -0.042, "easy_plane_at_right_angles_to": "c", "direction_is_clear_of_the_k_point_error": true, "orbital_moments_μB": {"spins along c": {"Co": 0.029}, "spins along a": {"Co": 0.029}}}, "ground_state": {"method": "r²SCAN", "program": "dft", "energy_above_hull_meV_per_atom": 14, "magnetic_order": "antiferromagnetic"}, "notes_on_the_results": {"notes": ["In the calculated order, spins are opposed in all of the Co–Co pairs at 2.80 Å and in all at 2.85 Å. The real crystal's pattern can be another.", "Spin–orbit coupling is added to the collinear state by second variation. In r²SCAN the spin moments within atomic spheres are Co ±0.87 μB.", "The spins lie in the plane at right angles to c. Along c they cost 0.042 meV per magnetic atom more, so K = −0.282 MJ/m³, to within about 0.003 from the k-points and how they are summed.", "In meV per magnetic atom, the energy along a less that along c is made of −0.0342 from spin–orbit coupling in second variation with smearing, +0.0006 from removing the smearing and −0.0081 from the dipolar fields between the atoms (without a sample's shape). Half the change in each element's spin–orbit energy is Ti +0.0011, Co −0.0356, Al +0.0003. That splits what two elements cause together equally between them, and would add up to the first part if second order were exact.", "Orbital moments are means over a site's atoms, projected on orthogonalised (Löwdin) atomic orbitals, in second variation, and positive where parallel to the atom's spin.", "The dipolar part is summed over the spin density of the run without spin–orbit coupling. It leaves out each atom's field on itself, taking an atom to be all the points that lie nearest to it. With touching spheres as the atoms, it would be −0.0073 meV per magnetic atom, in place of −0.0081.", "In its projected form, r²SCAN sees the spin density only along the direction that is being tested, so a tilt of the spins away from that direction has no exchange field. Symmetry lets the spins cant when they lie along some of these directions. The projected form leaves out the energy of that canting, which can exceed the whole anisotropy, and reverse its sign.", "The finest k-mesh has 4,096 points. The directions' energies are summed on it by tetrahedra, which have no smearing but converge more slowly with the k-mesh. The density, the spin and orbital moments and the elements' shares have a Gaussian smearing of 0.1 eV. The PAW data and the cutoff, of 561 eV, are the defaults of the DFT code."]}, "run_times": {"this_property": ["r²SCAN single point (8 atoms, 512 k-points, spin-polarised): 47 s on 4 vCPUs (Intel Xeon).", "NumPy and SciPy, dipolar sum over the spin density: 6 s on 4 vCPUs (Intel Xeon).", "r²SCAN single point with force-theorem magnetic anisotropy, continued from the converged state, 2 runs (8 atoms, 512 k-points, spin-polarised): 1.9 min and 6.5 min (4,096-point k-mesh for the non-self-consistent bands) on 4 vCPUs (Intel Xeon).", "Together these used 37 vCPU-minutes."]}}